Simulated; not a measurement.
{"formula": "Ti4AlSnN2", "space_group": "P-6m2", "property": "optical response and colour of a metal", "method": {"name": "r²SCAN", "program": "dft", "known_error": "In our tests on 21 metals, its reflectance near 633 nm missed the measured one by 4 percentage points in the median, but by 19 to 28 in copper, TiN and AuAl₂, and in an earlier test by 38 in VN."}, "notes": ["The spectrum is that of independent particles, without local fields or spin–orbit coupling. The free electrons' damping isn't calculated, but taken as 0.1 eV. The transitions between bands are smeared by 0.1 eV, and their lifetimes, which would smooth peaks and dips, are left out.", "A reflectance is a flat surface's at normal incidence, and the colour is that of its mirror reflection in daylight. They and ε are means over polarisations. The film is free-standing and has that mean ε, and the sunlight is AM1.5G. The sphere is far smaller than the wavelength, and a value for a range is a mean over photon energy.", "The lowest plasmon is taken as the first energy at which ε₁ rises through zero with an ε₂ under 2, or under 5 if that zero is sharp. The strongest peak of energy loss can lie far higher. Over 8 eV ε₁ often grazes zero, so the plasmon can be many eV wide, and another zero could have counted. Its energy hasn't been tested against measurement."], "values": {"unscreened_plasma_energy_of_free_electrons_eV": 3.96, "least_unscreened_plasma_energy_over_polarisations_eV": 2.56, "polarisation_of_plasmon_and_onset": "across c", "lowest_plasmon_eV": 15.01, "interband_onset_eV": null, "reflectance_percent": {"450 nm": 50, "550 nm": 53, "633 nm": 51, "650 nm": 51}, "permittivity_at_633_nm": {"ε1": 4.8, "ε2": 21}, "interband_ε2": {"0.5 eV": 49, "0.75 eV": 43, "1 eV": 36, "1.25 eV": 22, "1.5 eV": 20, "2 eV": 21, "3 eV": 13, "5 eV": 12}, "colour_CIELAB": {"L*": 77, "a*": -2, "b*": 2, "C*": 2}, "sunlight_absorbed_by_an_opaque_piece_percent": 44, "daylight_through_a_10_nm_film_percent": 22, "width_of_hyperbolic_range_eV": 0.0, "absorption_of_a_small_sphere_in_water_um2_per_um3": {"400 to 700 nm": 14, "700 to 1350 nm": 6.0}, "mean_interband_ε2_from_800_to_2500_nm": 33}, "structure": {"cell": {"a": 3.033, "c": 13.717}, "sites": [["Ti", "2g", 0, 0, 0.3301], ["Ti", "2h", "1/3", "2/3", 0.1624], ["Al", "1a", 0, 0, 0], ["Sn", "1d", "1/3", "2/3", 0.5], ["N", "2i", "2/3", "1/3", 0.2454]], "relaxed_in": "r²SCAN", "starting_structure": "a calculated one from the Open Quantum Materials Database"}, "ground_state": {"method": "r²SCAN", "program": "dft", "energy_above_hull_meV_per_atom": 22, "magnetic_order": "none"}, "notes_on_the_results": {"notes": ["The free electrons' plasma energy is 3.96 eV (4.5 across c and 2.6 along c). The plasmon is given for light polarised across c, where the crystal conducts best. That polarisation's ε₁ first rises through zero at 1.49 eV, but with an ε₂ of 18 that is too damped to count as a plasmon. The lowest zero that is sharp, or has little loss, is the plasmon at 15.01 eV.", "Up to 8 eV, the mean ε₂ of the transitions between bands has a local peak of 14 at 3.8 eV. For light polarised across c, the ε₂ of the transitions between bands is already over 1 at 0.3 eV, the lowest energy that is looked at, so no onset is given. A clear window, in which it stays under 1 just above the plasmon, is looked for only where the plasmon lies under 5 eV.", "The absorption of a small sphere of it in water has no strong, clear peak between 0.5 and 5 eV, but rises to 42 μm² per μm³ by 5 eV. The sphere's plasmon needs ε₁ near −3.5 and a small ε₂.", "From 3.87 eV to 4.98 eV, ε₁ is negative for one polarisation and positive for another, and that is the widest of several such stretches. But to count as hyperbolic it has to be larger in size than ε₂ in both, and no such range is 0.05 eV wide. Within that stretch it comes nearest at 4.40 eV, where ε is −1.8 + 12i across c and 3.2 + 11i along c."]}, "run_times": {"this_property": ["r²SCAN single point with independent-particle optics (8 atoms, 784 k-points, 94 bands, k·p interpolation between the k-points): 87 s on 4 vCPUs (AMD EPYC)."]}}